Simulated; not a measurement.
{"formula": "Bi4Ge3O12", "space_group": "I-43d", "property": "point defect", "of": {"defect": "interstitial O"}, "method": {"name": "HSE06 supercell at one k-point, with the atoms held where r²SCAN left them after a search in PBEsol, and corrected for its size", "program": "VASP 6.6.1, with our DFT code for the band gap and the permittivities, and pydefect 0.10.1 for the correction", "known_error": "This sort of defect wasn't checked systematically, but donors' levels deeper than 0.1 eV were 0.3 eV from measured ones on average, and anion vacancies' 0.5 eV."}, "notes": ["Charges from +2 to −2 were calculated, in a supercell of 76 atoms whose images lie 10.5 Å apart. There, at one k-point, VASP relaxed 16 defect structures with PBEsol, and then, with r²SCAN, the best at each charge that the defect held. A relaxation stops, often at its first step in the second functional, once it is predicted to gain under 4 meV more in the first or 8 meV in the second, and that gain is counted. One that runs out of steps may have up to 50 meV left. The size correction (after Kumagai and Oba) uses a static permittivity of 15.5.", "Each charge's spin was chosen in PBEsol, at a k-point that splits degenerate levels, so a higher one may be the true one. Only a few of its possible places were calculated, so a lower one may have been missed. Only the nearest neighbours are listed, so longer bonds may be left out.", "In such a compound of Bi, HSE06's gap may be too wide as well as too narrow, and the levels' depths err with it.", "The remaining notes are on the crystal's structure and ground state.", "With spin–orbit coupling a gap in r²SCAN is usually too narrow, so it needn't be nearer the real one than the gap without."], "caution": "Some of these results are doubtful; see the notes after them.", "structure": {"cell": {"a": 10.543}, "sites": [["Bi", "16c", 0.0865, 0.0865, 0.0865], ["Ge", "12a", 0.375, 0, 0.25], ["O", "48e", 0.0383, 0.1238, 0.6804]], "relaxed_in": "r²SCAN", "starting_structure": "a measured one from the Crystallography Open Database"}, "values": {"host_band_gap_eV": 4.96, "stable_charges": [1, 0, -2], "further_charges_may_be_stable": true, "transition_levels": [{"charges": "+1/0", "above_valence_band_eV": 0.8, "below_conduction_band_eV": 4.15}, {"charges": "0/-2", "above_valence_band_eV": 2.0, "below_conduction_band_eV": 2.95}]}, "ground_state": {"method": "r²SCAN", "program": "our DFT code", "energy_above_hull_meV_per_atom": 0, "magnetic_order": "none"}, "notes_on_the_results": {"notes": ["VASP then ran HSE06 on five of the defect's structures and on the perfect cell, with the atoms held. Those are the states that were stable in r²SCAN or might become so, and the hybrid hasn't tested any other charge. The valence-band top is the perfect cell's highest level, moved by r²SCAN's step from its k-point to the true top, and the gap of 5.0 eV is HSE06's by our DFT code. These values leave out spin–orbit coupling, which narrows the ground state's gap by 0.47 eV.", "The study in r²SCAN has these doubts. At a charge of +2, but for the move of the valence-band top to HSE06's, holes are bound hardly more deeply than in the perfect crystal, if at all, and may lie on the host. So that charge isn't counted. Whether a charge more positive than +1 is stable isn't known, since that turns on an energy that this method can't give. The hybrid ran only on its structures, so a level beside a charge of +2 isn't settled here either.", "As the Fermi level rises through the gap, the defect's charge goes from +1 to 0, then −2. (+1/0) lies 0.80 eV above the valence-band top and 4.15 eV below the conduction-band bottom. (0/−2) lies 2.00 eV above the valence-band top and 2.95 eV below the conduction-band bottom. It takes more than one electron at once (negative U), and there the charge −1 lies 0.23 eV higher.", "Counting from the valence-band top, the study from r²SCAN's energies, in the same gap, has (+2/+1) at 0.32 eV; (+1/0) at 0.81 eV; (0/−2) at 1.86 eV. Not all of that study's levels are settled.", "At a charge of −2, it has 1 Ge at 1.88 Å and 2 Bi at 2.31 to 2.43 Å, and one O atom has moved 0.8 Å away from it. At a charge of 0, it has 1 O at 1.49 Å. At a charge of +1, with one unpaired electron and 78% of the atoms' spin on two O, it has 1 O at 1.36 Å.", "At a charge of +1, HSE06 leaves a force of 1.3 eV/Å, net of any in the perfect cell, on an atom, so that state might gain up to some tenths of an eV by relaxing.", "The remaining notes are on the crystal's structure and ground state.", "The ground state's band edges weren't searched for again with spin–orbit coupling, so its gap with that may be too wide.", "Without spin–orbit coupling, a wide gap in r²SCAN of an oxide of Bi is typically within about 10% of the measured edge of absorption."]}, "run_times": {"this_property": ["Our DFT code, HSE06 single point with band energies (38 atoms, 2×2×2 k-mesh, bands at 2 k-points): 2.6 min on 16 vCPUs (Intel Xeon).", "Our DFT code, r²SCAN single point with band energies (38 atoms, 32 k-points, bands at 4 k-points): 48 s on 4 vCPUs (Intel Xeon).", "Our DFT code, r²SCAN DFPT Γ-point phonons, permittivity and Born charges with their ground state (38 atoms, 3×3×3 k-mesh): 12 min on 16 vCPUs (Intel Xeon).", "pydefect, finite-size charge corrections, 19 runs: 2 to 3 s each on 4 vCPUs (Intel Xeon), summing to 41 s.", "Its runs, timed or not, include those on the perfect crystal, and the semilocal search for the defect's structures."]}}